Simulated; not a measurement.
{"formula": "KTlZnBr4", "space_group": "P2_1/m", "property": "refractive index and optical absorption", "method": {"name": "r²SCAN with spin–orbit coupling, by independent particles, with the shift that would give HSE06's gap without the coupling, and without excitons, local fields or phonons", "program": "dft", "known_error": "In our tests it missed 15 measured gaps of compounds of Tl, Pb or Bi by 0.4 eV on average, mostly too low, and eight refractive indices were 4% too high."}, "notes": ["Each transition is smeared by 0.1 eV, which limits how well an onset is placed.", "In our tests on five halides of Tl or Pb, HSE06's gap with the coupling was 0.4 to 1.0 eV narrower than the measured one.", "The remaining notes are on the crystal's structure and ground state.", "Without spin–orbit coupling, the gap in r²SCAN+rVV10 of a halide of Tl or Pb is typically about 10% too narrow.", "With spin–orbit coupling a gap in r²SCAN+rVV10 is usually too narrow, so it needn't be nearer the real one than the gap without."], "structure": {"cell": {"a": 7.094, "b": 7.298, "c": 9.129, "beta": 109.13}, "sites": [["K", "2e", 0.2123, 0.25, 0.0462], ["Tl", "2e", 0.2756, 0.25, 0.576], ["Zn", "2e", 0.7893, 0.25, 0.2094], ["Br", "2e", 0.5826, 0.25, 0.3692], ["Br", "2e", 0.6127, 0.25, 0.935], ["Br", "4f", -0.0161, 0.0063, 0.7305]], "relaxed_in": "r²SCAN+rVV10", "starting_structure": "a calculated one from the Alexandria database"}, "values": {"refractive_index_at_long_wavelengths": 1.91, "electronic_permittivity": 3.64, "refractive_index_at_589_nm": 1.97, "refractive_index_at_589_nm_by_polarisation": {"along b": 1.94, "perpendicular to the bc plane": 1.96, "along c": 2.01}, "birefringence_at_long_wavelengths": 0.06, "birefringence_at_589_nm": 0.069, "abbe_number": 22, "onset_of_direct_absorption_at_1_per_μm_eV": 4.51, "onset_above_band_gap_eV": 0.03, "onset_of_direct_absorption_at_10_per_μm_eV": 4.63, "direct_absorption_at_589_nm_per_μm": 0, "efficiency_of_an_ideal_solar_cell_0.5_μm_thick_by_direct_absorption_percent": 0.0}, "ground_state": {"method": "r²SCAN+rVV10", "program": "dft", "energy_above_hull_meV_per_atom": 3, "magnetic_order": "none"}, "notes_on_the_results": {"notes": ["Every transition is moved up by 0.51 eV, which without the coupling would make the least direct gap 4.87 eV, as in HSE06. The coupling narrows r²SCAN's least direct gap by 0.36 eV, to 4.00 eV, which the shift makes 4.51 eV. It narrows r²SCAN's band gap by 0.28 eV, and the same change turns the 4.76 eV in HSE06 into 4.48 eV.", "All polarisations reach 1 per μm together, at 4.51 eV.", "Up to 12 eV, the mean ε₂, smoothed by 0.1 eV, has peaks of 4.5 at 6.3 eV and 4.5 at 9.0 eV.", "Without the coupling, by the same functional and shift, absorption would reach 1 per μm at 4.87 eV, which is 0.11 eV above its band gap of 4.76 eV; the spread between polarisations would be 0.08 eV; the index at 589 nm would be 1.95; the Abbe number would be 23.9; a film's efficiency would be 0.0%."]}, "run_times": {"this_property": ["r²SCAN single point (14 atoms, 24 k-points): 18 s on 4 vCPUs (Intel Xeon).", "r²SCAN single point (14 atoms, 90 k-points): 4 s on 16 vCPUs (AMD EPYC).", "r²SCAN single point with band energies, 2 runs (14 atoms, 24 k-points): 6 s (bands at 75 k-points) and 9 s (bands at 50 k-points) on 16 vCPUs.", "r²SCAN single point with band energies (14 atoms, 24 k-points, bands at 24 k-points): 26 s on 4 vCPUs (Intel Xeon).", "HSE06 single point with band energies (14 atoms, 18 k-points, bands at 8 k-points): 11 s on 16 vCPUs (AMD EPYC).", "r²SCAN+SOC single point with band energies (14 atoms, 24 k-points, with a search for the band edges over many further k-points): 9 s on 16 vCPUs (AMD EPYC).", "r²SCAN+SOC single point with independent-particle optics (14 atoms, 80 k-points, 640-point k-mesh for the optics, 280 bands): 14 min on 16 vCPUs (Intel Xeon).", "r²SCAN single point with independent-particle optics (14 atoms, 80 k-points, 640-point k-mesh for the optics, 140 bands): 70 s on 16 vCPUs (Intel Xeon).", "r²SCAN single point with independent-particle optics (14 atoms, 40 k-points, 140 bands, k·p interpolation between the k-points): 3.0 min on 4 vCPUs (Intel Xeon).", "Together these used 4.6 vCPU-hours."]}}